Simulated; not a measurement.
{"formula": "C17H16O2S", "space_group": "P-1", "property": "refractive index and optical absorption", "method": {"name": "r²SCAN+rVV10 by independent particles, moved to HSE06's gap, without excitons, local fields, phonons or spin–orbit coupling", "program": "dft", "known_error": "In our tests on three crystals of molecules or rare-gas atoms the refractive index was 6 to 9% too high, partly because their relaxed cells are denser than the measured ones."}, "notes": ["Local fields, which are strong in a molecule or a molecular ion, would lower the index most along its bonds, and can halve the birefringence, though they hardly changed a carbonate's.", "The onsets rest on HSE06's gap, which is too narrow in such crystals, and leave out excitons, which lower a real edge and so take back much of that error, or reverse it. In our two tests, that gap lay 0.3 and 0.4 eV above the measured edge of absorption.", "Coordinates of k are in the reciprocal axes of the conventional cell.", "The remaining notes are on the crystal's structure and ground state.", "In a crystal of molecules, the gap in r²SCAN+rVV10 was typically 35 to 45% narrower than by G₀W₀ in our tests."], "values": {"refractive_index_at_long_wavelengths": 1.82, "electronic_permittivity": 3.32, "refractive_index_at_589_nm": 1.88, "refractive_index_at_589_nm_by_polarisation": {"at 28° from a": 1.71, "at 60° from c": 1.85, "at 22° from b": 2.07}, "birefringence_at_long_wavelengths": 0.301, "birefringence_at_589_nm": 0.368, "abbe_number": 17, "onset_of_direct_absorption_at_1_per_μm_eV": 3.88, "onset_above_band_gap_eV": 0.01, "onset_of_direct_absorption_at_10_per_μm_eV": 3.88, "direct_absorption_at_589_nm_per_μm": 0, "efficiency_of_an_ideal_solar_cell_0.5_μm_thick_by_direct_absorption_percent": 0.1}, "structure": {"cell": {"a": 7.583, "b": 8.841, "c": 10.833, "alpha": 107.89, "beta": 104.08, "gamma": 95.67}, "sites": [["C", "2i", 0.0189, 0.0307, 0.3544], ["C", "2i", 0.0051, 0.8232, 0.6644], ["C", "2i", 0.1259, 0.3972, 0.6897], ["C", "2i", 0.1454, 0.2963, 0.3596], ["C", "2i", 0.1975, 0.0048, 0.3996], ["C", "2i", 0.2126, 0.9323, 0.0246], ["C", "2i", 0.2079, 0.5402, 0.8141], ["C", "2i", 0.2385, 0.3882, 0.9844], ["C", "2i", 0.2522, 0.6995, 0.8307], ["C", "2i", 0.2543, 0.5259, 0.9481], ["C", "2i", 0.296, 0.4073, 0.121], ["C", "2i", 0.3228, 0.2681, 0.4025], ["C", "2i", 0.3269, 0.6799, 0.0463], ["C", "2i", 0.3279, 0.8047, 0.9784], ["C", "2i", 0.3489, 0.123, 0.4229], ["C", "2i", 0.3673, 0.5608, 0.219], ["C", "2i", 0.3841, 0.6987, 0.1826], ["H", "2i", 0.0876, 0.4281, 0.5986], ["H", "2i", 0.0704, 0.8739, 1.0062], ["H", "2i", 0.1012, 0.0594, 0.6646], ["H", "2i", 0.0032, 0.3315, 0.6998], ["H", "2i", 0.1249, 0.4101, 0.3458], ["H", "2i", 0.1844, 0.2689, 0.908], ["H", "2i", 0.2175, 0.8919, 0.416], ["H", "2i", 0.2246, 0.3151, 0.6783], ["H", "2i", 0.2106, 1.0166, 0.9689], ["H", "2i", 0.2716, 1.0005, 0.1325], ["H", "2i", 0.2871, 0.3021, 0.1521], ["H", "2i", 0.4129, 0.5731, 0.3253], ["H", "2i", 0.4424, 0.3577, 0.4189], ["H", "2i", 0.4431, 0.8174, 0.2585], ["H", "2i", 0.4704, 0.8662, 0.9992], ["H", "2i", 0.4886, 0.1022, 0.4543], ["O", "2i", 0.2472, 0.6638, 0.5813], ["O", "2i", 0.3594, 0.937, 0.7584], ["S", "2i", 0.2328, 0.7827, 0.7035]], "relaxed_in": "r²SCAN+rVV10", "starting_structure": "a measured one from the Crystallography Open Database"}, "ground_state": {"method": "r²SCAN+rVV10", "program": "dft", "energy_above_hull_meV_per_atom": 178, "magnetic_order": "none"}, "notes_on_the_results": {"notes": ["Every transition is moved up by 0.70 eV, which makes the least direct gap 3.88 eV, as in HSE06. That is also its band gap, to within 0.02 eV.", "The transition across r²SCAN+rVV10's least direct gap, at a point near k = (0.17, 0.29, 0.25), is allowed: its Kane energy 2|p|²/m is 1.43 eV, as a mean over polarisations.", "Some polarisation reaches 1 per μm at 3.88 eV, and at 4.63 eV all of them do, a spread of 0.75 eV. The first polarisation lies at 38° from c and the last at 24° from a, 56° apart.", "Up to 11 eV, the mean ε₂, smoothed by 0.1 eV, has 6 peaks, of which the lowest in energy and the most prominent are 3.0 at 4.0 eV, 2.6 at 4.4 eV, 5.5 at 5.9 eV and 1.6 at 7.2 eV.", "The remaining notes are on the crystal's structure and ground state.", "Its volume ends 8% smaller than in the measured structure from which it began. The calculation leaves out thermal and zero-point expansion."]}, "run_times": {"this_property": ["HSE06 single point with band energies (72 atoms, 12 k-points, bands at 8 k-points): 28 s on 32 vCPUs (AMD EPYC).", "r²SCAN+rVV10 single point with independent-particle optics (72 atoms, 36 k-points, 267 bands, k·p interpolation between the k-points): 98 s on 16 vCPUs (Intel Xeon).", "r²SCAN+rVV10 single point with independent-particle optics (72 atoms, 36 k-points, 1 k-point for the optics, 99 empty bands): 40 s on 16 vCPUs (Intel Xeon).", "Together these used 52 vCPU-minutes."]}}